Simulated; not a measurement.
{"formula": "C12H16O4", "space_group": "P-1", "property": "Bader charges", "method": {"name": "r²SCAN+rVV10, with Bader's analysis of the density", "program": "our DFT code", "known_error": "In our tests on over 100 crystals, our DFT code's and VASP's mean charges of an element differed by 0.01 e in the median, and by about 0.3 e at most, in perchlorates, where our DFT code's match a calculation with all the electrons."}, "notes": ["Sites are numbered by element in the order of the structure's list, and are given only where an element's atoms differ by 0.05 e or more.", "A Bader charge is not an oxidation state: in a salt it's usually smaller, and in an alloy it also counts how the atoms share the space.", "Our own script averages the atoms' charges, and gives any maximum of the density on a bond between two like atoms of a non-metal or metalloid to those atoms.", "The remaining notes are on the crystal's structure and ground state.", "In a crystal of molecules, the gap in r²SCAN+rVV10 was typically 35 to 45% narrower than by G₀W₀ in our tests."], "values": {"mean_charges_e": {"C": 0.33, "H": 0.05, "O": -1.2}, "charges_of_unlike_sites_e": {"C1": 1.6, "C2": -0.02, "C3": 0.42, "C4": -0.04, "C5": 0.02, "C6": 0.03, "H1": 0.06, "H2": 0.08, "H3": 0.02, "H4": 0.04, "H5": 0.08, "H6": 0.03, "H7": 0.07, "H8": 0.03, "O1": -1.15, "O2": -1.25}, "mean_basin_volumes_Å3": {"C": 8.4, "H": 6.2, "O": 15.4}}, "structure": {"cell": {"a": 6.317, "b": 6.485, "c": 7.579, "alpha": 70.6, "beta": 76.05, "gamma": 67.42}, "sites": [["C", "2i", 0.0562, 0.2714, 0.3885], ["C", "2i", 0.1012, 0.218, 0.5824], ["C", "2i", 0.2523, 0.6151, 0.7939], ["C", "2i", 0.2993, 0.2176, 0.6163], ["C", "2i", 0.3579, 0.1876, 0.8035], ["C", "2i", 0.4397, 0.3812, 0.806], ["H", "2i", 0.0386, 0.8038, 0.3052], ["H", "2i", 0.1095, 0.606, 0.9068], ["H", "2i", 0.213, 0.1724, 0.9146], ["H", "2i", 0.3235, 0.7421, 0.7986], ["H", "2i", 0.4306, 0.2436, 0.4966], ["H", "2i", 0.4204, 0.6021, 0.3093], ["H", "2i", 0.5024, 0.0246, 0.8343], ["H", "2i", 0.5101, 0.3325, 0.9379], ["O", "2i", 0.1663, 0.7014, 0.6135], ["O", "2i", 0.1942, 0.2967, 0.2467]], "relaxed_in": "r²SCAN+rVV10", "starting_structure": "a measured one from the Crystallography Open Database"}, "ground_state": {"method": "r²SCAN+rVV10", "program": "our DFT code", "energy_above_hull_meV_per_atom": 183, "magnetic_order": "none"}, "notes_on_the_results": {"notes": ["The basins leave out 3% of the cell, where the density is under 0.001 electrons per bohr³.", "The remaining notes are on the crystal's structure and ground state.", "Its volume ends 8% smaller than in the measured structure from which it began. The calculation leaves out thermal and zero-point expansion.", "Another structure of this formula, a measured one (COD 2022053) in space group C2/m, made of separate C₆H₈O₂ molecules, lies 50 meV per atom below the crystal."]}, "run_times": {"this_property": ["Our DFT code, r²SCAN+rVV10 single point with Bader charges (32 atoms, 168 k-points): 17 s on 16 vCPUs (AMD EPYC)."]}}